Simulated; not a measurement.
{"step": "SiCl3F* → SiCl3* + F*", "face": "Mo₃Si(110)", "about": "Part of a network of reactions for the thermal atomic layer deposition of Mo3Si on itself. The slab was cut from the crystal at rev-vdW-DF2's lattice (a = 4.891 Å), and is 6.7 Å thick, with its lowest 44% of atoms held and Si outermost. In rev-vdW-DF2 it had the lowest surface energy of 15 endings of 5 low-index faces that aren't polar, each in its smallest cell, at chemical potentials midway between those of the film's equilibria with its two neighbouring solids. In rev-vdW-DF2's tests of this slab with Cl, CO and an adatom, a finer k-mesh than the energies' moved an energy of adsorption by up to 0.008 eV (0.5%), a wider cell (where the site was the same) by 0.005 eV (0.3%), and more held layers by 0.05 eV (3.1%), where the percentages are of those energies' mean size.", "method": "Plane-wave PAW DFT in our DFT code. rev-vdW-DF2 made the structures and vibrations, from starts that learned potentials proposed, and r²SCAN+rVV10, optB88-vdW and RPBE are single points on those structures. optB88-vdW is close kin to rev-vdW-DF2, so their agreement shows little, and RPBE has no dispersion, so it binds large fragments too weakly. A star marks what is adsorbed. Each fragment is alone in its cell on a clean face, where a film that grows is crowded and rough. Energies are electronic, with no zero-point energy unless they say so. The slab is Mo48Si24, with its lowest 32 atoms held, in a cell of 1.35 nm² by 25 Å, with a dipole correction. Its k-mesh is 2×2 shifted for structures and 3×3 shifted for energies, which are extrapolated from a Gaussian smearing of 0.2 eV. Each energy had a search for lower electronic states. rev-vdW-DF2's also tested for a magnet, and the other methods have spin only where it found one. Wavenumbers are with the slab held still, so by the reduced mass the stretch of a bond to one of its atoms is too low, by up to about half where that atom is much the lighter. Reactants and products are each at their lowest found, and apart, from runs that aren't among those timed here. For a metal complex that any cycle doses, a whole silane, H2, O2, O3 and N2O, that is only among the forms in which it lands from the gas. Free molecules and solids were relaxed in rev-vdW-DF2 too, in cells and meshes of their own, and each method has one cutoff for them and the slab. Atoms count as bonded within 1.22 times the sum of their covalent radii plus 0.1 Å, and hollows of different stacking aren't told apart.", "search": "The learned potential PET-MAD began 36 scans and 80 guesses with the bonds half made, and refined the lowest. Another learned potential climbed from 32 copies of the lowest tops. DFT tried 1 of the lowest paths, and a lower one may exist. Moves between sites and conformers are taken to be faster than the step. One calculator jumped between all these structures, which is the likely cause of any warning on its trajectory's energy.", "known_errors": ["Against 15 barriers of small molecules on Ru, Rh, Ir and NiAl, derived from measurements (three are those of functionals that match molecular beams, one of them RPBE), the mean absolute error was 0.41 eV (46% of the mean size) in rev-vdW-DF2, 0.50 (55%) in r²SCAN+rVV10, 0.35 (39%) in optB88-vdW and 0.16 (18%) in RPBE. On average rev-vdW-DF2 put the 7 from the gas 0.56 eV (77%) too low, the 5 splittings on the surface 0.29 eV (31%) too low and the 3 recombinations 0.28 eV (22%) too high. In rev-vdW-DF2, 29 differences between them of over 0.2 eV (0.87 on average) were 58% off, and 86% had the right sign. So rev-vdW-DF2 missed our pass mark (0.2 eV and 25%, with differences under 50% off and 85% right in sign). RPBE met it. Trends between faces are barely tested. No measured case had a halogen, a precursor or a large ligand, or was on Mo or a silicide.", "A random 162 steps were searched again on PET-MAD alone, about three times as hard and from another seed. In rev-vdW-DF2 its top was over 0.1 eV lower (about 14% of a typical barrier) in 24, and that much higher in 11. Only 10 of the lower ones were converged saddles that lead to the products, and those were at most 0.5 eV lower.", "As a test of the program alone, VASP made r²SCAN+rVV10 single points on the same structures for 1099 steps of smaller fragments without spin. Its barriers differed from our DFT code's by a mean 0.004 eV (0.6% of their mean size), and by at most 0.03."], "outcome": "The top is a saddle that was converged on DFT's forces, with a negative curvature along its mode. DFT relaxations from its two sides gave the structures before and after it. Those could stop at 0.05 eV/Å, so either may be a shelf and no true minimum. It's the highest point of a path of several stages, not all of which DFT followed. The reactants are still whole on both sides of this saddle, so it only changes how they're bound. A further search went on from there towards the products, and its top lies 0.06 eV lower in rev-vdW-DF2.", "top_above_the_reactants_eV": {"rev-vdW-DF2": 0.43, "r²SCAN+rVV10": 0.48, "optB88-vdW": 0.48, "RPBE": 0.69, "range": "0.26 eV, 50% of their mean size (0.05 eV without RPBE)"}, "top_above_the_free_molecule_eV": {"rev-vdW-DF2": 0.02, "r²SCAN+rVV10": 0.03, "optB88-vdW": -0.03, "RPBE": 0.96, "range": "0.99 eV, 381% of their mean size (0.06 eV without RPBE)", "signs": "too near zero to tell"}, "reaction_energy_eV": {"rev-vdW-DF2": -0.88, "r²SCAN+rVV10": -0.68, "optB88-vdW": -0.83, "RPBE": -0.63, "range": "0.25 eV, 33% of their mean size (0.20 eV without RPBE)", "signs": "agree"}, "rates": {"about": "By transition-state theory, at kT/h over the highest in free energy of the top and the two sides, with no tunnelling, diffusion or count of equivalent paths. Where two fragments meet, a constant is per site, and is to be multiplied by both coverages. The adsorbate's atoms vibrate harmonically on a rigid slab, with imaginary modes and those under 50 cm⁻¹ raised to that, which understates the entropy of what is loosely bound.", "°C": [200, 300, 400], "forward": {"rev-vdW-DF2_zero_point_change_to_the_top_eV": -0.03, "rev-vdW-DF2_prefactor_over_the_top_at_300_°C_per_s": "8.1e+11", "log10_rate_constant_per_s": {"rev-vdW-DF2": [7.6, 8.3, 8.9], "r²SCAN+rVV10": [7.1, 8.0, 8.6], "optB88-vdW": [7.0, 7.9, 8.5], "RPBE": [4.8, 6.1, 7.0], "range": [2.8, 2.2, 1.9], "range_without_RPBE": [0.6, 0.4, 0.4]}}, "backward": {"rev-vdW-DF2_zero_point_change_to_the_top_eV": 0.01, "rev-vdW-DF2_prefactor_over_the_top_at_300_°C_per_s": "2.7e+12", "log10_rate_constant_per_s": {"rev-vdW-DF2": [-1.7, 0.8, 2.5], "r²SCAN+rVV10": [-0.1, 2.1, 3.6], "optB88-vdW": [-1.7, 0.8, 2.5], "RPBE": [-1.8, 0.7, 2.4], "range": [1.7, 1.4, 1.2], "range_without_RPBE": [1.6, 1.3, 1.1]}}, "from_the_gas": {"about": "Of an ideal gas that is trapped at every collision, and then either leaves or takes this step, on 15 sites a nm².", "collisions_per_site_and_s_at_10_Pa": [6500.0, 5900.0, 5500.0], "log10_chance_per_collision": {"rev-vdW-DF2": [-4.7, -4.5, -4.3], "r²SCAN+rVV10": [-4.8, -4.6, -4.4], "optB88-vdW": [-4.2, -4.0, -3.9], "RPBE": [-14.8, -12.8, -11.4], "range": [10.6, 8.8, 7.5], "range_without_RPBE": [0.6, 0.6, 0.5]}}}, "in_rev-vdW-DF2": {"apart": {"SiCl3F*": "no bond to the slab", "SiCl3*": "Si to 1 Mo; Cl to 1 Mo", "F*": "F to 1 Si"}, "along_the_path": {"before": {"eV_against_the_top_on_the_structures_mesh": -0.37, "parting_F1–Si2_Å": 1.59, "bonded": "no bond to the slab"}, "top": {"eV_against_the_top_on_the_structures_mesh": 0.0, "parting_F1–Si2_Å": 1.64, "bonded": "F to 1 Mo; Si to 1 Si; Cl to 1 Mo"}, "after": {"eV_against_the_top_on_the_structures_mesh": -1.1, "parting_F1–Si2_Å": 1.6, "bonded": "Si to 1 Si; Cl to 1 Mo (×2)"}}, "at_the_top": {"bonds_to_the_slab_Å": {"F1–Mo(s)": [2.54], "Si2–Si(s)": [2.84], "Cl3–Mo(s)": [2.66]}, "own_bonds_Å": {"F1–Si2": 1.64, "Si2–Cl3": 2.15, "Si2–Cl4": 2.07, "Si2–Cl5": 2.07}, "bader_charge_e": -0.31, "bader_charges_e": {"F1": -0.88, "Si2": 2.7, "Cl3": -0.7, "Cl4": -0.71, "Cl5": -0.71}, "work_function_eV": {"clean": 4.7, "with_it": 4.95}, "d_band_centre_of_the_bonded_atoms_when_clean_eV": -0.28, "largest_move_of_a_slab_atom_Å": 0.09, "wavenumbers_cm-1": "84i 31 36 51 82 96 133 169 209 227 263 352 479 519 737", "structure_Å": "F1 0.00 0.00 2.00; Si2 0.50 1.44 2.62; Cl3 -0.75 3.12 2.12; Cl4 -0.25 1.17 4.53; Cl5 2.52 1.64 3.04; Mo(s) -0.13 -0.16 -0.53; Si(s) 1.42 1.98 -0.01; Mo(s) -1.00 2.87 -0.52"}}, "notes": ["SiCl3F* is taken as it lands from the gas, with no full bond from its Si to the slab. A form with one may be much lower, and may be the one in which it lands on another face.", "In RPBE the reactant lies above the free molecule at this structure, so that method's rates here mean little."], "run_times": ["a search for a fragment's poses with the learned potential PET-MAD (77 atoms): 409 s on 16 vCPUs (AMD EPYC).", "a search for a step's saddles with the learned potential PET-MAD, 2 runs (77 atoms): 1,124 to 3,009 s each on 16 vCPUs (AMD EPYC).", "rev-vdW-DF2 search for a saddle and its ends in our DFT code, with the learned potential PET-MAD choosing the steps, 2 runs (77 atoms): 897 to 1,031 s each on 16 vCPUs (AMD EPYC).", "rev-vdW-DF2 relaxation of a slab in our DFT code (72 atoms): 31 s on 16 vCPUs (AMD EPYC).", "rev-vdW-DF2 single point on a slab in our DFT code, with a search for lower electronic states, 3 runs (72 to 77 atoms): 15 to 409 s each on 16 vCPUs (AMD EPYC).", "r²SCAN+rVV10 single point on a slab in our DFT code, with a search for lower electronic states, 2 runs (72 to 77 atoms): 108 to 203 s each on 16 vCPUs (AMD EPYC).", "optB88-vdW single point on a slab in our DFT code, with a search for lower electronic states, 2 runs (72 to 77 atoms): 43 to 71 s each on 16 vCPUs (AMD EPYC).", "RPBE single point on a slab in our DFT code, with a search for lower electronic states, 2 runs (72 to 77 atoms): 35 to 43 s each on 16 vCPUs (AMD EPYC).", "searches for saddles and their ends with a learned potential, and not DFT (77 atoms): 31 s on one shared H100.", "rev-vdW-DF2 force constants of an adsorbate by finite differences in our DFT code (77 atoms): 664 s on 16 vCPUs (AMD EPYC)."]}